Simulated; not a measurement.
{"formula": "La6Sn2CN", "space_group": "Fm-3m", "property": "plasma frequency and Fermi velocity", "method": {"name": "r²SCAN", "program": "The DFT code and BoltzTraP2 26.3.1", "known_error": "In our tests on 28 metals, its plasma frequencies missed the measured ones by 13% in the median and were mostly too high, most of all in the magnets Fe and FeSn, at 1.7 and 2.6 times the measured."}, "notes": ["BoltzTraP2 interpolated the bands from 195 irreducible k-points. The sums over the Fermi surface are at 300 K, without spin–orbit coupling. The plasma frequency is Drude's, unscreened. All electrons are taken to have one mean free path λ, which isn't calculated. Correlations that make electrons heavier are left out."], "structure": {"cell": {"a": 10.33}, "sites": [["La", "24e", 0.2508, 0, 0], ["Sn", "8c", 0.25, 0.25, 0.25], ["C", "4a", 0, 0, 0], ["N", "4b", 0.5, 0.5, 0.5]], "relaxed_in": "r²SCAN", "starting_structure": "a calculated one from the Alexandria database"}, "values": {"plasma_frequency_eV": 3.57, "rms_fermi_velocity_1e5_m_per_s": 4.95, "resistivity_times_mean_free_path_1e-16_ohm_m2": 19.4}, "ground_state": {"method": "r²SCAN", "program": "dft", "energy_above_hull_meV_per_atom": 0, "magnetic_order": "none"}, "notes_on_the_results": {"notes": ["On their own k-mesh, these sums have 0.55 states per eV and atom at the Fermi level."]}, "run_times": {"this_property": ["r²SCAN single point with band energies, 2 runs (10 atoms, 6×6×6 k-mesh): 18 s (bands at 20 k-points) and 21 s (bands at 35 k-points) on 4 vCPUs (AMD EPYC).", "r²SCAN single point with band energies, 5 runs (10 atoms, 6×6×6 k-mesh): from 13 s (bands at 84 k-points) to 22 s (bands at 320 k-points) on 16 vCPUs (AMD EPYC), summing to 85 s.", "BoltzTraP2, band interpolation and Boltzmann transport, 4 runs (10 atoms, 5 bands): from 4 s (20 irreducible k-points) to 5 s (195 irreducible k-points) on 4 vCPUs (AMD EPYC), summing to 17 s.", "Together these used 26 vCPU-minutes."]}}